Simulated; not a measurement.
{"formula": "Ba2LaCu3O7", "space_group": "Pmmm", "property": "surface energy and work function", "of": {"face": "(0 0 1)", "terminations": ["Cu, with 2 O at 0.26 Å beneath it as cut", "Ba, with O at 0.26 Å beneath it as cut"]}, "method": {"name": "r²SCAN on a slab", "program": "dft", "known_error": "In our r²SCAN tests on four faces of Fe and Ni, work functions were 0.25 to 1.0 eV too low, and Fe's mean surface energy matched measurement; other magnets' are untested."}, "notes": ["The slab was started in the crystal's magnetic order, and no other was tried at the face.", "The surface stress is rough: in our test on one face of a metal, it went from 0.8 to 1.9 N/m with the mesh and the thickness.", "The moments are sizes, for each element's outermost atoms, however deep those lie. Each is within a sphere whose radius is about 0.4 of its atom's shortest bond, so a change in that bond at the face changes the value by that alone.", "The cut breaks 26.3 Ba–O (2.94 Å) and 6.6 Cu–O (2.20 Å) bonds per nm², for the two new faces together.", "The slab's two sides differ, so its energy and stress are their means, and any pair of numbers is in the order of the terminations.", "The slab is bare and stoichiometric. A learned potential (PET-OMat) chose its cut and starting positions, from which r²SCAN relaxed it, with its middle held. A reconstruction may have been missed, and no other thickness was tried.", "The remaining notes are on the crystal's structure and ground state.", "Without a U, r²SCAN can turn an insulating oxide or halide with moments into a metal.", "r²SCAN can give a metal moments that are too large, or that the real one lacks, and can choose the wrong order."], "caution": "The crystal's structure or ground state is in some doubt; see the notes after the results.", "structure": {"cell": {"a": 3.888, "b": 3.912, "c": 11.781}, "sites": [["Ba", "2q", 0, 0, 0.3214], ["La", "1a", 0, 0, 0], ["Cu", "1h", 0.5, 0.5, 0.5], ["Cu", "2t", 0.5, 0.5, 0.1566], ["O", "1d", 0.5, 0, 0.5], ["O", "2r", 0, 0.5, 0.1347], ["O", "2s", 0.5, 0, 0.1337], ["O", "2t", 0.5, 0.5, 0.3436]], "relaxed_in": "r²SCAN", "starting_structure": "a calculated one from the Materials Project", "slab": {"atoms": 26, "thickness_A": 11.8, "surface_cell": {"a": 5.52, "b": 5.52, "gamma": 90.4}}}, "values": {"mean_surface_energy_J_per_m2": 0.86, "work_function_eV": [5.94, 2.06], "mean_tensile_surface_stress_averaged_over_directions_N_per_m": 1.8, "outer_atoms_move_out_from_slab_middle_A": [{"Cu": 0.0}, {"Ba": -0.19}], "moment_within_spheres_of_topmost_atoms_μB": [{"Cu": 0.26}, {"Cu": 0.02}], "their_moment_within_spheres_in_the_crystal_μB": [{"Cu": 0.43}, {"Cu": 0.02}]}, "ground_state": {"method": "r²SCAN", "program": "dft", "energy_above_hull_meV_per_atom": 5, "magnetic_order": "antiferromagnetic"}, "notes_on_the_results": {"notes": ["The remaining notes are on the crystal's structure and ground state.", "Learned potentials relaxed some other structures of this formula and put them higher, and DFT didn't calculate them, so one may still be lower."]}, "run_times": {"this_property": ["The learned potential PET-OMat, first guess at the structure, which DFT may not use (26 atoms): 15 s on 4 vCPUs (Intel Xeon).", "The learned potential PET-OMat, screening and relaxations of candidate slabs, 4 runs: from 41 s (at most 96 atoms, 1 face) to 2.8 min (at most 140 atoms, 6 faces) on 16 vCPUs, summing to 6.6 min.", "r²SCAN relaxation in a fixed cell, 4 runs (spin-polarised, cell with vacuum): from 32 s (26 atoms, 49 k-points, 4 steps) to 3.5 min (78 atoms, 15 k-points, 8 steps) on 16 vCPUs (AMD EPYC), summing to 8.1 min.", "r²SCAN single point, 6 runs (spin-polarised): from 41 s (26 atoms, 100 k-points, cell with vacuum) to 4.0 min (78 atoms, 49 k-points, cell with vacuum) on 16 vCPUs (AMD EPYC), summing to 15 min.", "r²SCAN single point with band energies (78 atoms, 49 k-points, bands at 15 k-points, spin-polarised, cell with vacuum): 3.8 min on 16 vCPUs (AMD EPYC).", "Together these used 8.9 vCPU-hours.", "These runs were for 3 cuts of its faces together."]}}